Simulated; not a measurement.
{"formula": "La3NbO7", "space_group": "C222_1", "property": "piezoelectric response", "method": {"name": "r²SCAN, from the Berry phases and stresses of strained cells, the Born charges and the vibrations at Γ, at 0 K", "program": "dft", "known_error": "In our tests of r²SCAN on three crystals like wurtzite, d₃₃ was 2 to 20% from the measured one, and a soft crystal's coefficients, or those whose electrons' and atoms' parts largely cancel, can be much further off."}, "notes": ["The remaining notes are on the crystal's structure and ground state.", "In a wide-gap oxide of Ti, V, Nb, Ta, Mo or W, the gap in r²SCAN is typically 0 to 15% below the measured edge of absorption, by our tests."], "structure": {"cell": {"a": 7.774, "b": 11.052, "c": 7.824}, "sites": [["La", "4a", 0.0198, 0, 0], ["La", "8c", 0.2339, 0.2672, 0.7556], ["Nb", "4a", 0.5009, 0, 0], ["O", "4b", 0, 0.1285, 0.25], ["O", "4b", 0, 0.552, 0.25], ["O", "4b", 0, 0.8655, 0.25], ["O", "8c", 0.1779, 0.3772, 0.0333], ["O", "8c", 0.1963, 0.38, 0.478]], "relaxed_in": "r²SCAN", "starting_structure": "a calculated one from the Alexandria database"}, "values": {"largest_longitudinal_e_C_per_m2": null, "largest_longitudinal_d_pC_per_N": null, "largest_shear_d_pC_per_N": null, "size_of_hydrostatic_d_pC_per_N": null, "largest_longitudinal_g_mV_m_per_N": null, "largest_thickness_coupling_k2_percent": null, "largest_shear_thickness_coupling_k2_percent": null, "largest_clamped_film_e31f_C_per_m2": null, "largest_harvesting_figure_GPa": null, "e_C_per_m2": null, "d_pC_per_N": null}, "ground_state": {"method": "r²SCAN", "program": "dft", "energy_above_hull_meV_per_atom": 8, "magnetic_order": "none"}, "notes_on_the_results": {"notes": ["No reliable coefficients were found. A vibration at Γ is imaginary, at 64i cm⁻¹, so in r²SCAN the crystal would distort, unless zero-point motion or heat holds it. The response to a strain is given only at a minimum. That vibration's kinetic energy is 84% Nb. Moving the atoms along the vibration at 64i cm⁻¹ would lower the space group to P2_1.", "The remaining notes are on the crystal's structure and ground state.", "The crystal lies 8 meV per atom above another structure of this formula, a measured one (COD 1001651) in space group Pnma."]}, "run_times": {"this_property": ["r²SCAN DFPT Γ-point phonons, permittivity and Born charges with their ground state (22 atoms, 36 k-points, further k-points of its own for the field's response): 70 s on 16 vCPUs (AMD EPYC)."]}}